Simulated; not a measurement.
{"formula": "LiPuOTe", "space_group": "P4/nmm", "property": "Bader charges", "method": {"name": "r²SCAN, with Bader's analysis of the density", "program": "our DFT code", "known_error": "In our tests on over 100 crystals, our DFT code's and VASP's mean charges of an element differed by 0.01 e in the median, and by about 0.3 e at most, in perchlorates, where our DFT code's match a calculation with all the electrons."}, "notes": ["A Bader charge is not an oxidation state: in a salt it's usually smaller, and in an alloy it also counts how the atoms share the space.", "Our own script averages the atoms' charges, and gives any maximum of the density on a bond between two like atoms of a non-metal or metalloid to those atoms.", "The values leave out spin–orbit coupling.", "The remaining notes are on the crystal's structure and ground state.", "A partly filled 5f shell has several states in r²SCAN, and a calculation can end in one that is up to 0.1 eV per atom above the lowest, with another gap and another ranking of the magnetic orders.", "r²SCAN puts the filled 5f levels of plutonium too high and the empty ones too low, so the real gap may be much wider than r²SCAN's.", "r²SCAN can choose the wrong magnetic order, or give one to a crystal that really has none."], "caution": "The crystal's structure or ground state is in some doubt; see the notes after the results.", "values": {"mean_charges_e": {"Li": 0.86, "Pu": 1.98, "O": -1.33, "Te": -1.5}, "mean_basin_volumes_Å3": {"Li": 3.7, "Pu": 20.0, "O": 12.6, "Te": 45.4}}, "structure": {"origin_choice": 2, "cell": {"a": 4.123, "c": 9.617}, "sites": [["Li", "2a", 0.75, 0.25, 0], ["Pu", "2c", 0.25, 0.25, 0.3808], ["O", "2b", 0.75, 0.25, 0.5], ["Te", "2c", 0.25, 0.25, 0.8133]], "relaxed_in": "r²SCAN", "starting_structure": "a calculated one from the Alexandria database"}, "ground_state": {"method": "r²SCAN", "program": "our DFT code", "energy_above_hull_meV_per_atom": 31, "magnetic_order": "ferromagnetic", "kind_of_order_is_decided_in_this_method": false}, "notes_on_the_results": {"notes": ["The remaining notes are on the crystal's structure and ground state.", "The ground state's moments on plutonium are the spins alone, without the orbital moments that spin–orbit coupling brings. The real moments on plutonium, and their order, may be quite different, or they may vanish.", "The magnetic order is undecided, since an order that lay near or below parallel spins in rougher runs has no final run on this structure.", "The ground state's band edges weren't searched for again with spin–orbit coupling, so its gap with that may be too wide."]}, "run_times": {"this_property": ["Our DFT code, r²SCAN single point with Bader charges (32 atoms, 60 k-points, spin-polarised): 3.5 min on 16 vCPUs (Intel Xeon)."]}}